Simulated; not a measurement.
{"formula": "CaCo2AsP", "space_group": "I4mm", "property": "orbital make-up of the electronic states", "method": {"name": "r²SCAN, with Löwdin's projections of the states", "program": "our DFT code", "known_error": "In our tests on 61 crystals, our DFT code and VASP agreed within 0.05 eV on a centre and 1 point on a share nine times in ten, but another choice of orbitals often changes a share by 10 to 60% of itself, and typically moves a centre by 0.1 eV, or by 0.3 for an early metal's d and 0.7 for a metal's p."}, "notes": ["Our DFT code projects the states on free atoms' orbitals, made orthogonal by Löwdin's method, and our own script averages over energy, so counts and shares are approximate.", "A shell's centre is the mean energy of the middle 80% of its filled states, over all its element's atoms, and its marks are the means around their 10% and 90% points. Its count includes its share of the bonds, so a formally empty shell has one too.", "Energies are from the Fermi level, and states are counted down to −12 eV, or −17 for As 4s, As 4p and P 3p. A shell may have gaps between its marks, so its centre is a mean and needn't be a level. Weight in a distant band can pull a mark far out, and the centre too.", "Densities of states are of both spins, and are converged to about 5%, except beside narrow peaks and in dips. Those at the Fermi level are averaged over about 0.1 eV, so beside a steep edge they take in its tail.", "The rest of the states lies in shells that aren't named, such as most elements' outer s, or in no orbital, as between the atoms. Most metals' empty p shells aren't projected on, so their neighbours' counts and shares take in part of that weight.", "The empty d shell of Ca is projected on for the shares, and not for the counts.", "The d shell of Ca is wide enough to take in part of the neighbours' states, so its weight at the Fermi level can be too high.", "The remaining notes are on the crystal's structure and ground state.", "r²SCAN puts the magnetic metals Cr, Fe and Co too low in energy beside many of their compounds, so one that has been made can seem unstable, most of all where that element is among its competing phases.", "r²SCAN can give a metal moments that are too large, or that the real one lacks, and can choose the wrong order."], "values": {"filled_shells": {"Co 3d": {"electrons_per_atom": 8.0, "centre_eV": -2.11, "lower_mark_eV": -4.4, "upper_mark_eV": -0.7}, "As 4s": {"electrons_per_atom": 1.7, "centre_eV": -12.19, "lower_mark_eV": -13.3, "upper_mark_eV": -7.4}, "As 4p": {"electrons_per_atom": 4.0, "centre_eV": -4.48, "lower_mark_eV": -6.4, "upper_mark_eV": -1.8}, "P 3p": {"electrons_per_atom": 3.9, "centre_eV": -4.8, "lower_mark_eV": -6.5, "upper_mark_eV": -2.1}}, "states_at_the_fermi_level_per_eV_per_atom": 0.43, "mean_states_per_eV_per_atom_in_ranges_from_the_fermi_level": {"−1.5 to 0 eV": 0.96, "−0.3 to 0 eV": 0.46, "0 to 0.3 eV": 0.4, "0 to 1.5 eV": 0.52}, "shares_at_the_fermi_level_percent": {"Co 3d": 56, "Ca 3d": 12, "As 4p": 12, "P 3p": 10, "As 4s": 1, "the rest": 10}, "states_at_the_fermi_level_per_eV_per_atom_of_its_element": {"Ca 3d": 0.26, "Co 3d": 0.61, "As 4s": 0.026, "As 4p": 0.25, "P 3p": 0.21}}, "structure": {"cell": {"a": 3.913, "c": 9.888}, "sites": [["Ca", "2a", 0, 0, 0], ["Co", "4b", 0, 0.5, 0.2413], ["As", "2a", 0, 0, 0.3671], ["P", "2a", 0, 0, 0.6391]], "relaxed_in": "r²SCAN", "starting_structure": "a calculated one from the Open Quantum Materials Database"}, "ground_state": {"method": "r²SCAN", "program": "our DFT code", "energy_above_hull_meV_per_atom": 63, "magnetic_order": "ferromagnetic"}, "notes_on_the_results": {"notes": ["Within 1.5 eV of the Fermi level the density of states, per eV and atom and averaged over about 0.1 eV, is highest (1.58) at −1.40 eV. It stays above half of that from −2.28 to −0.53 eV, which reaches beyond those 1.5 eV. Within 1.5 eV of the Fermi level it is lowest (0.34) at +0.50 eV."]}, "run_times": {"this_property": ["Our DFT code, r²SCAN single point with density of states, 2 runs (5 atoms, 10×10×10 k-mesh, 18×18×18 k-mesh for the density of states, spin-polarised): 36 to 40 s each on 16 vCPUs (AMD EPYC).", "Of these, the runs added for the analysis of the shells (methods run: r²SCAN) used 11 vCPU-minutes.", "Of these, the runs added for the analysis of the Fermi level (methods run: r²SCAN) used 9.6 vCPU-minutes.", "A calculation may also rest on runs that weren't added for it."]}}